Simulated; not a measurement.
{"formula": "CsZnF3", "space_group": "P6_3/mmc", "property": "Bader charges", "method": {"name": "r²SCAN, with Bader's analysis of the density", "program": "our DFT code", "known_error": "In our tests on over 100 crystals, our DFT code's and VASP's mean charges of an element differed by 0.01 e in the median, and by about 0.3 e at most, in perchlorates, where our DFT code's match a calculation with all the electrons."}, "notes": ["A Bader charge is not an oxidation state: in a salt it's usually smaller, and in an alloy it also counts how the atoms share the space.", "Our own script averages the atoms' charges, and gives any maximum of the density on a bond between two like atoms of a non-metal or metalloid to those atoms.", "The remaining notes are on the crystal's structure and ground state.", "The gap of a halide in r²SCAN is typically 25 to 35% too narrow, by our tests."], "caution": "The crystal's structure or ground state is in some doubt; see the notes after the results.", "structure": {"cell": {"a": 6.266, "c": 5.276}, "sites": [["Cs", "2c", "1/3", "2/3", 0.25], ["Zn", "2a", 0, 0, 0], ["F", "6h", 0.8568, 0.7136, 0.25]], "relaxed_in": "r²SCAN", "starting_structure": "a calculated one, made by putting other elements into a structure from the Materials Project or the Crystallography Open Database and relaxing it with the learned potential PET-OMat"}, "values": {"mean_charges_e": {"Cs": 0.93, "Zn": 1.46, "F": -0.8}, "mean_basin_volumes_Å3": {"Cs": 34.9, "Zn": 8.5, "F": 15.4}}, "ground_state": {"method": "r²SCAN", "program": "our DFT code", "energy_above_hull_meV_per_atom": 18, "magnetic_order": "none"}, "notes_on_the_results": {"notes": ["The remaining notes are on the crystal's structure and ground state.", "The crystal lies 18 meV per atom above another structure of this formula, one from our own calculations in space group R-3m."]}, "run_times": {"this_property": ["Our DFT code, r²SCAN single point with Bader charges (10 atoms, 252 k-points): 14 s on 4 vCPUs (Intel Xeon)."]}}